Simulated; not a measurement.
{"formula": "Ca5Rh2Ag2", "space_group": "Cmce", "property": "plasma frequency and Fermi velocity", "method": {"name": "r²SCAN", "program": "The DFT code and BoltzTraP2 26.3.1", "known_error": "In our tests on 28 metals, its plasma frequencies missed the measured ones by 13% in the median and were mostly too high, most of all in the magnets Fe and FeSn, at 1.7 and 2.6 times the measured."}, "notes": ["BoltzTraP2 interpolated the bands from 3847 irreducible k-points. The sums over the Fermi surface are at 300 K, without spin–orbit coupling. The plasma frequency is Drude's, unscreened. All electrons are taken to have one mean free path λ, which isn't calculated. Correlations that make electrons heavier are left out."], "values": {"plasma_frequency_eV": 2.4, "rms_fermi_velocity_1e5_m_per_s": 3.37, "resistivity_times_mean_free_path_1e-16_ohm_m2": 30.9, "lowest_plasma_frequency_eV": 2.29, "highest_plasma_frequency_eV": 2.54, "resistivity_times_mean_free_path_along_best_axis_1e-16_ohm_m2": 28.2, "resistivity_times_mean_free_path_along_worst_axis_1e-16_ohm_m2": 34.3}, "structure": {"cell": {"a": 15.667, "b": 7.663, "c": 7.63}, "sites": [["Ca", "4a", 0, 0, 0], ["Ca", "16g", 0.126, 0.1745, 0.328], ["Rh", "8f", 0, 0.121, 0.6196], ["Ag", "8d", 0.2134, 0, 0]], "relaxed_in": "r²SCAN", "starting_structure": "a calculated one from the Alexandria database"}, "ground_state": {"method": "r²SCAN", "program": "dft", "energy_above_hull_meV_per_atom": 60, "magnetic_order": "none"}, "notes_on_the_results": {"notes": ["The plasma frequency is 2.54 eV along a, 2.36 along c and 2.29 along b, with a root mean square of 2.40. On their own k-mesh, these sums have 0.49 states per eV and atom at the Fermi level.", "The resistivity times λ is 28.2 × 10⁻¹⁶ Ω m² along a, 30.9 along c and 34.3 along b, with a harmonic mean of 30.9."]}, "run_times": {"this_property": ["r²SCAN single point with band energies, 15 runs (18 atoms, 96 k-points): from 13 s (bands at 36 k-points) to 2.5 min (bands at 962 k-points) on 16 vCPUs, summing to 13 min.", "BoltzTraP2, band interpolation and Boltzmann transport, 5 runs (18 atoms, 9 bands): from 2 s (36 irreducible k-points) to 10 s (1,385 irreducible k-points) on 4 vCPUs (Intel Xeon), summing to 19 s.", "BoltzTraP2, band interpolation and Boltzmann transport (18 atoms, 9 bands, 3,847 irreducible k-points): 56 s on 32 vCPUs (AMD EPYC).", "Together these used 4.0 vCPU-hours."]}}